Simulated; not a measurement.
{"formula": "K2Cd(CO3)2", "space_group": "R-3m", "property": "lattice thermal conductivity", "of": {"temperature_K": 600}, "method": {"name": "the phonons' Boltzmann equation with three-phonon, four-phonon and isotope scattering, and wave-like tunnelling between branches, on forces from r²SCAN", "program": "The DFT code, phono3py 4.13 and FourPhonon 1.3, with our own scripts for the force constants", "known_error": "In our tests near 300 K, some in PBEsol, crystals that were too anharmonic for this method or had imaginary modes came out at 0.3 to 4 times the measured value."}, "notes": ["The crystal is taken as perfectly ordered, and any mixing of its elements on one kind of site, as in a solid solution, would usually lower the conductivity, and greatly if their masses differ widely.", "Wavevectors q are in the reciprocal axes of the conventional cell.", "The remaining notes are on the crystal's structure and ground state.", "The gap in r²SCAN is typically 20 to 30% too narrow, by our tests."], "caution": "Some of these results are doubtful; see the notes after them.", "structure": {"cell": {"a": 5.312, "c": 17.951}, "sites": [["K", "6c", 0, 0, 0.2083], ["Cd", "3a", 0, 0, 0], ["C", "6c", 0, 0, 0.4114], ["O", "18h", 0.1401, 0.8599, 0.587]], "relaxed_in": "r²SCAN", "starting_structure": "a calculated one, made by putting other elements into a structure from the Materials Project or the Crystallography Open Database and relaxing it with the learned potential PET-OMat"}, "values": {"conductivity_W_per_m_K": null}, "ground_state": {"method": "r²SCAN", "program": "dft", "energy_above_hull_meV_per_atom": 0, "magnetic_order": "none"}, "notes_on_the_results": {"notes": ["The conductivity isn't settled, since at 600 K the calculated widths of its phonons are on average 26.7% of their frequencies, counting none as over 100%, and we trust this perturbation theory only up to 8%. Without four-phonon scattering, whose calculated rates are unsure once they are so high, the mean width would be 8.6%. The fitted force constants give no imaginary phonon.", "The solution itself came to 0.90 W/(m K), as a mean over directions. That and the figures below may be far off, and count as no values. In our tests, crystals that were too anharmonic mostly came out at 0.4 to 0.9 times their measured conductivities, but CuI at 4 times. The force constants were fitted to the forces in 92 randomly displaced supercells, with Born charges found by perturbation theory with r²SCAN.", "By direction, the solution came to 1.08 W/(m K) in the plane of a and b, and 0.53 along c.", "The heat capacity is 2.66 MJ/(m³ K). In displacements as large as classical thermal motion's, the cubic forces are 21% of the harmonic ones. The strongest bonds set that figure, which says little of a loosely held atom. Over all the modes, most of which carry little heat, the phonons' widths are on average 26.7% of their frequencies, and would be 8.6% without four-phonon scattering. Four-phonon collisions make 53% of the scattering of those that carry the heat.", "Half of the heat is carried by phonons below 54 cm⁻¹, and nine tenths below 227, in a spectrum that reaches 1544 and whose widest gap runs from 310 to 668. Half is carried by free paths of over 1.7 nm, in modes that hold 1.2% of the heat capacity. Half is carried by phonons that are faster than 2.6 km/s, and half by those that live longer than 0.75 ps. These medians follow whichever modes still carry the heat, so more scattering can raise them. Those figures are of the mean over directions. In the worst one, half of the heat is carried by modes that hold 0.42% of the heat capacity, and the carriers' velocities have a median component that way of 1.9 km/s, and their lifetimes a median of 0.74 ps. In the best, those are 0.82%, 2.1 km/s and 0.75 ps.", "By frequency, in steps of 100 cm⁻¹ from zero, the shares of the heat are 74, 13, 7, 0, 0, 0 and 3%, with 4% above 700. By branch, counted from the lowest at each wavevector, the first 6 carry 15, 26, 27, 4, 4 and 1%, and the other 27 together 23%.", "These are the 8 modes with the largest shares of the heat on this mesh of 729 wavevectors, each with its number of equivalent wavevectors, its frequency, speed and lifetime, and their joint share: branch 3 at q = (1/9, 0, 0), ×6, 48 cm⁻¹, 5.7 km/s, 1.8 ps, 7.3%; branch 3 at q = (0, 0, 1/3), ×2, 25 cm⁻¹, 4.0 km/s, 10 ps, 5.5%; branch 3 at q = (1/9, 0, 1/3), ×6, 51 cm⁻¹, 5.4 km/s, 1.8 ps, 5.2%; branch 2 at q = (1/9, 0, 0), ×6, 27 cm⁻¹, 3.2 km/s, 2.6 ps, 3.3%; branch 3 at q = (0, 1/9, 1/3), ×6, 50 cm⁻¹, 5.3 km/s, 1.0 ps, 3.0%; branch 2 at q = (0, 1/9, 1/3), ×6, 28 cm⁻¹, 3.1 km/s, 2.3 ps, 2.2%; branch 2 at q = (1/9, 1/9, 1/3), ×12, 47 cm⁻¹, 3.1 km/s, 1.1 ps, 1.8%; branch 2 at q = (1/9, 1/9, 2/3), ×12, 50 cm⁻¹, 3.0 km/s, 0.91 ps, 1.3%. The modes nearest Γ also stand for the longer waves that the mesh misses, so their shares, and those of the lowest frequencies, depend on the mesh. The four-phonon rates are sampled at random, so the lifetime and share of a mode that is scattered mostly that way can be far off.", "It would be 75% higher without four-phonon scattering, the same with one isotope of each element, and the same by relaxation times, which treat every collision as resisting the flow. Tunnelling between modes gives 60% of it, or 0.54 W/(m K), which is left out of the shares of the heat above. Our own correction for the longest sound waves, which phono3py's mesh samples poorly, gives 5% of the conductivity. In grains of 100 nm, whose walls scatter every phonon, it is 0.88 W/(m K), or 98% as much. That includes 0.54 W/(m K) of tunnelling, which was calculated again with the walls' scattering added to the modes' widths. Of the heat in those grains, tunnelling aside, half is carried below 57 cm⁻¹ and nine tenths below 232, and the lowest three branches carry 66%. With tunnelling, the conductivity within such a grain is 1.07 W/(m K) along a, 1.07 along b and 0.50 along c. Tunnelling isn't calculated again for the mean values without four-phonon scattering and with one isotope of each element, but is held at 0.54 W/(m K).", "By the fitted force constants, the lowest optical mode at Γ is 71 cm⁻¹, with 72% of its kinetic energy on O, 18% on K and 10% on C; and the lowest mode of the waves that double the cell, at q = (0, 0, 3/2), is 46 cm⁻¹, moving the atoms mostly perpendicular to c, with 52% of its kinetic energy on O and 39% on K. A mode can be low because its atoms are heavy, so these shares needn't show which atom is held most loosely.", "At 600 K its phonons are strongly damped. Heat then also shifts their frequencies, which is left out, and can change the value by a third or more. The widths and the four-phonon share may be too high, and the conductivity too low, since the crystal has stiff bonds, with phonons up to 1544 cm⁻¹, and where such bonds swing, as in a molecular ion, this method can overstate four-phonon scattering.", "A separate calculation of its harmonic spectrum, by frozen waves, found no imaginary mode at its own wavevectors."]}, "run_times": {"this_property": ["Drawing of randomly displaced supercells: 2 s on 4 vCPUs (AMD EPYC).", "r²SCAN single point, 84 runs: from 11 s (33 atoms, 2×2×2 k-mesh) to 34 s (55 atoms, 6 k-points) on 4 vCPUs (Intel Xeon), summing to 31 min.", "r²SCAN single point, 12 runs (55 atoms): from 5 s to 19 s (both of those: 2×2×2 k-mesh) on 16 vCPUs, summing to 2.6 min.", "r²SCAN DFPT permittivity and Born charges with their ground state (11 atoms, 108 k-points, further k-points of its own for the field's response): 6 s on 16 vCPUs (AMD EPYC).", "phono3py and FourPhonon, phonon Boltzmann transport with three-phonon scattering and randomly sampled four-phonon processes, after a fit of force constants to given forces (11 atoms, 729 three-phonon q-points): 2.6 min on 16 vCPUs (AMD EPYC).", "Together these used 3.5 vCPU-hours."]}}